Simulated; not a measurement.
{"formula": "RbSeS4", "space_group": "P-1", "property": "Bader charges", "method": {"name": "r²SCAN+rVV10, with Bader's analysis of the density", "program": "our DFT code", "known_error": "In our tests on over 100 crystals, our DFT code's and VASP's mean charges of an element differed by 0.01 e in the median, and by about 0.3 e at most, in perchlorates, where our DFT code's match a calculation with all the electrons."}, "notes": ["Sites are numbered by element in the order of the structure's list, and are given only where an element's atoms differ by 0.05 e or more.", "A Bader charge is not an oxidation state: in a salt it's usually smaller, and in an alloy it also counts how the atoms share the space.", "Our own script averages the atoms' charges, and gives any maximum of the density on a bond between two like atoms of a non-metal or metalloid to those atoms.", "The remaining notes are on the crystal's structure and ground state.", "The gap in r²SCAN+rVV10 is typically 20 to 30% too narrow, by our tests."], "values": {"mean_charges_e": {"Rb": 0.84, "Se": 0.23, "S": -0.27}, "charges_of_unlike_sites_e": {"S1": -0.19, "S2": -0.23, "S3": -0.11, "S4": -0.54}, "mean_basin_volumes_Å3": {"Rb": 28.0, "Se": 29.5, "S": 27.4}}, "structure": {"cell": {"a": 4.987, "b": 7.582, "c": 9.745, "alpha": 113.2, "beta": 97.55, "gamma": 92.1}, "sites": [["Rb", "2i", 0.0657, 0.2514, 0.1585], ["Se", "2i", 0.294, 0.8242, 0.5261], ["S", "2i", 0.0822, 0.7431, 0.2855], ["S", "2i", 0.3129, 0.5431, 0.54], ["S", "2i", 0.3619, 0.6698, 0.1414], ["S", "2i", 0.4953, 0.9024, 0.1004]], "relaxed_in": "r²SCAN+rVV10", "starting_structure": "a calculated one from the Alexandria database"}, "ground_state": {"method": "r²SCAN+rVV10", "program": "our DFT code", "energy_above_hull_meV_per_atom": 53, "magnetic_order": "none"}, "run_times": {"this_property": ["Our DFT code, r²SCAN+rVV10 single point with Bader charges (12 atoms, 140 k-points): 27 s on 16 vCPUs (Intel Xeon)."]}}